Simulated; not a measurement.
{"fragment": "H2", "formula": "H2", "covered_by": "(MeCp)*, 4 in the cell, or 2.2 a nm²", "abbreviations": {"MeCp": "methylcyclopentadienyl, C6H7"}, "face": "Rh(211)", "about": "Part of a network of reactions for the thermal atomic layer deposition of Rh on itself. The slab was cut from the crystal at rev-vdW-DF2's lattice (a = 3.811 Å), and is 8.4 Å thick, with its lowest 50% of atoms held. It has (111) terraces three atoms wide, between (100) steps. In rev-vdW-DF2's tests of this slab with Cl, CO and an adatom, a finer k-mesh than the energies' moved an energy of adsorption by up to 0.02 eV (1.3%), a wider cell (where the site was the same) by 0.006 eV (0.4%), and more held layers by 0.03 eV (1.7%), where the percentages are of those energies' mean size. The clean slab has no moment in rev-vdW-DF2, but r²SCAN+rVV10 has a magnetic state that is 2 meV an atom lower, which isn't used.", "method": "Plane-wave PAW DFT in our DFT code. rev-vdW-DF2 made the structures and vibrations, from starts that learned potentials proposed, and r²SCAN+rVV10, optB88-vdW and RPBE are single points on those structures. optB88-vdW is close kin to rev-vdW-DF2, so their agreement shows little. RPBE has no dispersion, so it binds large fragments too weakly, to the slab and to each other. A star marks what is adsorbed. Energies are electronic, with no zero-point energy unless they say so. PET-MAD ran with D3 dispersion. The slab is Rh120, with its lowest 60 atoms held, in a cell of 1.78 nm² by 25 Å, with a dipole correction. Its k-mesh is 2×2 shifted for structures and 2×2 shifted for energies, which are extrapolated from a Gaussian smearing of 0.2 eV. Each energy had a search for lower electronic states. rev-vdW-DF2's also tested for a magnet, and the other methods have spin only where it found one. In a bond or a structure the slab's atoms are marked (s) and the layer's (l), and z is from the slab's highest atom under the layer alone. Atoms count as bonded within 1.22 times the sum of their covalent radii plus 0.1 Å, and hollows of different stacking aren't told apart. Wavenumbers are with the slab held still, so by the reduced mass the stretch of a bond to one of its atoms is too low, by up to about half where that atom is much the lighter. The layer is held still too, so the stretch of a heavy atom's bond to one of its light atoms can be several times too low. The layer's copies are spectators, and whatever the equation names is added to them. Every structure has that same count, which stay whole on the slab but are arranged anew, and its energy is taken against the layer alone, as its own search arranged it, which needn't be the lowest way. What is added can squeeze the spectators into the rest of a small cell, which can cost more than on a wide face at this coverage. Only a metal atom that is added, bare or in a complex, may bond to spectators, and not if one of its ligands is their like. Any other bond to one counts as another species, and so as another step. Whether such a layer would form, or last at a process's temperature, isn't tested here.", "the_layer_alone_in_rev-vdW-DF2": {"copies_by_their_bonds": {"C to 1 Rh (×5)": 4}}, "known_errors": ["Against 9 binding energies of H, O and small molecules on Ru, Rh and Ir, derived from measurements, the mean absolute error was 0.33 eV (29% of the mean size) in rev-vdW-DF2, 0.49 (43%) in r²SCAN+rVV10, 0.33 (29%) in optB88-vdW and 0.29 (25%) in RPBE. In rev-vdW-DF2, all of them were too strong. RPBE's error is mostly that of NH₃ and two alkanes, which it binds too weakly or not at all. In rev-vdW-DF2, 7 differences between them of over 0.2 eV (0.61 on average) were 25% off, and 100% had the right sign. So rev-vdW-DF2 missed our pass mark (0.2 eV and 25%, with differences under 50% off and 85% right in sign). Trends between faces are barely tested. No measured case had a halogen, a precursor or a large ligand, or was on Mo or a compound.", "That check is of clean faces. Among spectators only two values were checked, water's binding among O on Ru and CO's barrier to burning among O on Rh (with 0.44 of a layer, against the measured 0.5), and the mean absolute error was 0.18 eV (20% of the mean size) in rev-vdW-DF2, 0.33 (37%) in r²SCAN+rVV10, 0.18 (21%) in optB88-vdW and 0.27 (30%) in RPBE. These are too few for a pass.", "A lower arrangement may exist. A fragment that is no step's reactant has seldom had such a start.", "Of 161 random states and tops on covered faces, a search twice as long from another seed found one lower by over 0.1 eV for 29 (18%), by 1.12 eV at most, and only a higher one for 25. It found one for 1 of the 2 that had none.", "In 14 random cases with no spin in the narrower cells, VASP's r²SCAN+rVV10 gave the saddles' heights over their two ends within 0.008 eV of this program's on average (1.0% of their mean size), and 0.04 eV at worst."], "search": "The learned potential PET-MAD relaxed 56 starts, and then 32 changes to the lowest. The starts brought the free molecule down onto the layer or into a hole in it, or took its poses from the clean face, so a lower form may lie behind a barrier. Some were set aside, as it broke up (23 starts). Another learned potential relaxed the lowest again. DFT relaxed 4 of the proposed structures.", "reaction": "H2(g) → H2*", "its_energy_eV": {"covered": {"rev-vdW-DF2": -0.41, "r²SCAN+rVV10": -0.55, "optB88-vdW": -0.35, "RPBE": -0.11, "range": "0.44 eV, 124% of their mean size (0.20 eV without RPBE)", "signs": "agree"}, "clean": {"rev-vdW-DF2": -0.59, "r²SCAN+rVV10": -0.75, "optB88-vdW": -0.52, "RPBE": -0.38}}, "rise_from_the_clean_face_eV": {"rev-vdW-DF2": 0.17, "r²SCAN+rVV10": 0.2, "optB88-vdW": 0.17, "RPBE": 0.27, "range": "0.10 eV, 49% of their mean size (0.03 eV without RPBE)", "signs": "agree"}, "in_rev-vdW-DF2": {"bonded": "H to 1 Rh (×2)", "bonded_on_the_clean_face": "H to 1 Rh (×2)", "bonds_to_the_slab_Å": {"H1–Rh(s)": [1.71], "H2–Rh(s)": [1.7]}, "own_bonds_Å": {"H1–H2": 0.91}, "bader_charge_e": -0.04, "bader_charges_e": {"H1": -0.03, "H2": -0.01}, "work_function_eV": {"the_layer_alone": 3.84, "with_it": 3.82}, "wavenumbers_cm-1": "201 258 415 795 1629 2425", "to_the_nearest_spectators_Å": ["H1–H(l) 2.21", "H1–H(l) 2.31", "H2–H(l) 3.61"], "structure_Å": "H1 0.00 0.00 1.66; H2 0.83 0.33 1.47; Rh(s) 0.08 0.14 -0.04; H(l) -1.29 1.66 2.33; H(l) -1.13 -1.98 2.07; H(l) 2.61 3.47 1.56"}, "notes": ["Some of the clean face's values are from a cell of another width."], "doubts": ["Some of these results are doubtful; see the notes after them."], "notes_on_the_results": {"doubts": ["In rev-vdW-DF2 2 of 4 starts of H2* didn't stay as they were. The lowest of those became 2 H*, 0.45 eV below the given state, which may be short-lived.", "On PET-MAD 23 of 56 starts of H2* broke up, so it may split where it reaches the slab, as most of those starts put it in a ready hole in the layer. Its state is only the lowest that stayed whole.", "On PET-MAD 13 of 40 starts of H2* on the clean face broke up, so it may split as it lands. Its state is only the lowest that stayed whole."]}, "run_times": ["a search for a fragment's layers with the learned potential PET-MAD (250 atoms): 10,582 s on 16 vCPUs (AMD EPYC).", "anneals by molecular dynamics, and relaxations with a learned potential, and not DFT (172 atoms): 152 s on one shared H100.", "relaxations with a learned potential, and not DFT, 2 runs (172 to 174 atoms): 1 to 2 s each on one shared H100.", "rev-vdW-DF2 relaxation of a slab in our DFT code, 9 runs (172 to 174 atoms): 253 to 916 s each on 16 vCPUs (AMD EPYC).", "rev-vdW-DF2 single point on a slab in our DFT code, with a search for lower electronic states, 6 runs (172 to 174 atoms): 89 to 639 s each on 16 vCPUs (AMD EPYC, Intel Xeon).", "a search for a fragment's poses with the learned potential PET-MAD (122 atoms): 992 s on 16 vCPUs (Intel Xeon).", "a search for a fragment's poses among spectators with the learned potential PET-MAD (174 atoms): 1,617 s on 16 vCPUs (Intel Xeon).", "r²SCAN+rVV10 single point on a slab in our DFT code, with a search for lower electronic states, 4 runs (172 to 174 atoms): 250 to 326 s each on 16 vCPUs (AMD EPYC).", "optB88-vdW single point on a slab in our DFT code, with a search for lower electronic states, 4 runs (172 to 174 atoms): 89 to 411 s each on 16 vCPUs (AMD EPYC, Intel Xeon).", "RPBE single point on a slab in our DFT code, with a search for lower electronic states, 4 runs (172 to 174 atoms): 77 to 124 s each on 16 vCPUs (AMD EPYC).", "rev-vdW-DF2 force constants of an adsorbate by finite differences in our DFT code (174 atoms): 1,965 s on 16 vCPUs (Intel Xeon).", "rev-vdW-DF2 relaxation with a molecule's height held in our DFT code, with the learned potential PET-MAD choosing the steps, 2 runs (174 atoms): 578 to 579 s each on 16 vCPUs (AMD EPYC, Intel Xeon)."]}